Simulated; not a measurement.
{"material": "amorphous Ti₀.₉La₀.₁O₁.₉₅ on 4H-SiC", "family": "amorphous insulators on GaN and silicon carbide", "design": {"channel": "4H-SiC", "host": "Ti", "guest": "La", "share": 0.1, "nitrogen": 0}, "what": "one cell of amorphous Ti₀.₉La₀.₁O₁.₉₅", "formula": "La4Ti31O68", "method": "Quenched from the melt with the learned potential PET-MAD, which also gave the vibrations, and relaxed with its cell in r²SCAN (our DFT code). The gap with vibrations is from one snapshot, so its difference from the gap at rest is noisy. A gap is at Γ. It passes over one filled level for every 20 anions, and up to as many empty ones that are spread over fewer than ten atoms. The number of empty levels that are passed over is 1 in r²SCAN, 1 in HSE06, and in dielectric-dependent PBE0 1 at rest and 2 in the snapshot. So those four gaps may not all end on the same level. With 1 empty level passed over in each, and the same filled ones, the gaps would be 3.30, 4.46, 5.00 and 4.75 eV. Our DFT code is version 0.2.0, and VASP is version 6.6.1, in our patched build r10. PET-MAD gives forces in two ways, as the gradient of its energy and by a quicker direct prediction, which needn't agree with it. This cell was quenched with the gradient, and the glasses in the method's own check against measurements with the direct forces. The optical permittivity is from r²SCAN in VASP.", "check_against_measurements": {"summary": "Barriers for holes were compared with 18 photoemission values from three groups, mostly of simple oxides on GaN. A change of insulator within one group's values was 0.63 eV off, against 1.03 eV for predicting no change, but among the metal oxides alone it was hardly better than predicting no change. Barriers for electrons failed the same check (1.6 eV off, no better than no change), and oxynitrides, the interface's own dipole and the other properties are unchecked.", "properties": {"barrier for holes": {"bar": "missed, with an error in a change of 0.63 eV, where 0.5 was allowed and predicting no change gives 1.03", "least_change_taken_as_resolved": "0.65 eV"}}, "failed": {"barrier for electrons": "an error in a change of 1.63 eV, against a bar of 0.50 and 1.60 for predicting no change"}}, "known_limit": "Against 12 measured cases on GaN and SiC, ten of this method's conduction edges were within about 0.8 eV, as often high as low. MgO's was about 3 eV too low, and that of an oxide of Al and Ti 1.5 eV too high. So a change in the barrier for electrons between insulators was no better than predicting none.", "caveats": ["By our own rule, a cell is partly crystallised if its cations' strongest Bragg peak is over half a perfect crystal's. Glassy ones have 0.15 to 0.4 of it, and some lie between.", "The hybrid's gaps of these glasses can miss those of real films by about 2 eV either way. Silica's is 9.9 eV against a measured 8.9 (Afanas'ev and Stesmans, 2000), and MgO's barriers on GaN are 2.3 eV for holes and 0.1 for electrons, against a measured 1.2 and 2.8 (Supardan and colleagues, 2019)."], "quench_ps": 13.8, "partly_crystallised": false, "density_g_cm3": 3.713, "optical_permittivity_zz": 4.426, "gap_ev": {"r2scan": 3.298, "hse06": 4.463, "dielectric_dependent_pbe0": 4.998, "dielectric_dependent_pbe0_with_vibrations": 4.836}, "cations": {"La": {"anions_around": 8.25, "median_bond_angstrom": 2.582}, "Ti": {"anions_around": 5.065, "median_bond_angstrom": 1.908}}, "largest_force_left_ev_angstrom": 0.02, "structure_from_learned_potential": {"lattice_angstrom": [[11.194, 0.0, 0.0], [0.0, 11.194, 0.0], [0.0, 0.0, 11.194]], "sites_fractional": [["O", 0.8648, 0.1151, 0.3946], ["O", 0.1365, 0.5717, 0.5147], ["O", 0.2793, 0.9147, 0.4165], ["Ti", 0.9216, 0.1309, 0.9352], ["O", 0.6954, 0.8808, 0.312], ["O", 0.6078, 0.0656, 0.729], ["Ti", 0.5001, 0.568, 0.4383], ["O", 0.6936, 0.5221, 0.2861], ["O", 0.0672, 0.3667, 0.088], ["Ti", 0.2067, 0.0658, 0.912], ["O", 0.4395, 0.2725, 0.1933], ["O", 0.9592, 0.7568, 0.8603], ["O", 0.3793, 0.8217, 0.6415], ["La", 0.1778, 0.2002, 0.649], ["O", 0.4489, 0.7471, 0.8629], ["Ti", 0.5806, 0.758, 0.9663], ["O", 0.8968, 0.5373, 0.5546], ["Ti", 0.2384, 0.4366, 0.0892], ["O", 0.7929, 0.1908, 0.6142], ["Ti", 0.2608, 0.0349, 0.3087], ["Ti", 0.014, 0.495, 0.4515], ["O", 0.3062, 0.5428, 0.1729], ["Ti", 0.6513, 0.0718, 0.8871], ["O", 0.7469, 0.4216, 0.7248], ["O", 0.6002, 0.2171, 0.4928], ["Ti", 0.8475, 0.297, 0.7414], ["O", 0.7655, 0.7097, 0.4776], ["O", 0.2104, 0.1458, 0.0624], ["O", 0.1444, 0.5304, 0.9675], ["O", 0.6163, 0.6224, 0.0488], ["Ti", 0.9768, 0.4505, 0.9729], ["O", 0.9535, 0.1491, 0.0988], ["Ti", 0.1323, 0.5833, 0.8148], ["O", 0.8072, 0.3623, 0.43], ["Ti", 0.6502, 0.8379, 0.4517], ["O", 0.3519, 0.3811, 0.9829], ["O", 0.4948, 0.4085, 0.3677], ["Ti", 0.9319, 0.964, 0.508], ["La", 0.3328, 0.7367, 0.245], ["O", 0.0239, 0.0941, 0.5467], ["La", 0.7964, 0.0296, 0.2173], ["Ti", 0.6603, 0.0867, 0.5788], ["Ti", 0.4219, 0.2834, 0.878], ["Ti", 0.5742, 0.2371, 0.1294], ["O", 0.7845, 0.167, 0.8402], ["Ti", 0.9157, 0.2331, 0.4911], ["O", 0.583, 0.0653, 0.143], ["O", 0.3554, 0.974, 0.9466], ["Ti", 0.8721, 0.8531, 0.9604], ["Ti", 0.4694, 0.9679, 0.0759], ["Ti", 0.102, 0.2081, 0.1571], ["Ti", 0.9735, 0.755, 0.2634], ["O", 0.545, 0.9711, 0.4964], ["O", 0.6226, 0.7813, 0.6419], ["O", 0.1681, 0.9997, 0.742], ["O", 0.3417, 0.5809, 0.4141], ["O", 0.9772, 0.8567, 0.6306], ["O", 0.3439, 0.1577, 0.3735], ["O", 0.9515, 0.881, 0.3679], ["O", 0.3438, 0.0857, 0.6047], ["O", 0.7665, 0.9568, 0.5407], ["O", 0.8591, 0.5231, 0.0562], ["O", 0.7868, 0.013, 0.9979], ["O", 0.2896, 0.3598, 0.5042], ["O", 0.9797, 0.5293, 0.8109], ["O", 0.0371, 0.3353, 0.4298], ["Ti", 0.0619, 0.8832, 0.7746], ["O", 0.1146, 0.0983, 0.2809], ["O", 0.9128, 0.3187, 0.9049], ["O", 0.5312, 0.7201, 0.3945], ["O", 0.2802, 0.7406, 0.0427], ["O", 0.2278, 0.4912, 0.7205], ["O", 0.1229, 0.7487, 0.2469], ["O", 0.902, 0.823, 0.1234], ["O", 0.6434, 0.3753, 0.0633], ["O", 0.508, 0.8145, 0.1093], ["O", 0.5786, 0.9345, 0.938], ["O", 0.1827, 0.7424, 0.7935], ["O", 0.4475, 0.5695, 0.6093], ["O", 0.3447, 0.9635, 0.1905], ["O", 0.3047, 0.1897, 0.8268], ["Ti", 0.2838, 0.818, 0.9161], ["Ti", 0.7824, 0.5613, 0.4264], ["O", 0.4912, 0.3592, 0.7525], ["O", 0.9391, 0.9746, 0.8533], ["O", 0.2214, 0.3286, 0.2358], ["O", 0.9806, 0.3049, 0.6544], ["Ti", 0.3499, 0.3128, 0.336], ["O", 0.61, 0.5982, 0.7768], ["Ti", 0.3845, 0.9533, 0.5434], ["Ti", 0.6508, 0.3287, 0.3907], ["Ti", 0.5935, 0.4676, 0.6897], ["La", 0.8177, 0.6742, 0.715], ["O", 0.642, 0.4979, 0.5212], ["O", 0.6826, 0.2402, 0.2562], ["O", 0.5421, 0.1853, 0.9515], ["O", 0.9352, 0.5927, 0.3328], ["Ti", 0.2801, 0.5081, 0.5611], ["O", 0.1411, 0.9158, 0.9444], ["O", 0.0698, 0.1584, 0.8729], ["Ti", 0.4915, 0.7201, 0.6983], ["Ti", 0.7062, 0.5099, 0.1173], ["O", 0.7376, 0.7765, 0.9045]]}, "structure_after_r2scan": {"lattice_angstrom": [[11.451, -0.053, 0.027], [-0.053, 10.938, -0.07], [0.027, -0.07, 11.167]], "sites_fractional": [["O", 0.8616, 0.1179, 0.3991], ["O", 0.1426, 0.5797, 0.521], ["O", 0.2939, 0.9092, 0.4061], ["Ti", 0.9245, 0.1343, 0.9371], ["O", 0.6946, 0.8823, 0.3164], ["O", 0.6064, 0.0718, 0.7353], ["Ti", 0.4997, 0.5719, 0.4445], ["O", 0.7038, 0.5264, 0.2842], ["O", 0.0691, 0.3667, 0.0942], ["Ti", 0.2051, 0.0621, 0.908], ["O", 0.4457, 0.2927, 0.1795], ["O", 0.9533, 0.7554, 0.8598], ["O", 0.3755, 0.8283, 0.6436], ["La", 0.1702, 0.2088, 0.6539], ["O", 0.4407, 0.7402, 0.8623], ["Ti", 0.5803, 0.744, 0.9566], ["O", 0.9019, 0.5426, 0.5549], ["Ti", 0.2396, 0.4284, 0.0846], ["O", 0.7904, 0.1987, 0.6182], ["Ti", 0.2712, 0.0352, 0.3027], ["Ti", 0.0189, 0.5082, 0.4528], ["O", 0.3028, 0.5376, 0.1721], ["Ti", 0.6529, 0.0723, 0.893], ["O", 0.7478, 0.4339, 0.7309], ["O", 0.595, 0.2263, 0.5107], ["Ti", 0.8453, 0.3035, 0.7473], ["O", 0.7623, 0.7106, 0.4841], ["O", 0.208, 0.1433, 0.0602], ["O", 0.1494, 0.5199, 0.961], ["O", 0.6224, 0.6104, 0.0433], ["Ti", 0.9834, 0.4532, 0.9786], ["O", 0.9569, 0.1426, 0.1023], ["Ti", 0.1355, 0.566, 0.8059], ["O", 0.8002, 0.3668, 0.4344], ["Ti", 0.6502, 0.8396, 0.4569], ["O", 0.353, 0.3824, 0.9736], ["O", 0.4987, 0.4128, 0.368], ["Ti", 0.9256, 0.9664, 0.5118], ["La", 0.3323, 0.7359, 0.2443], ["O", 0.0155, 0.0989, 0.5516], ["La", 0.7939, 0.0306, 0.2194], ["Ti", 0.6577, 0.0907, 0.5862], ["Ti", 0.4223, 0.2792, 0.873], ["Ti", 0.5779, 0.2379, 0.1298], ["O", 0.7868, 0.1661, 0.8426], ["Ti", 0.9111, 0.2401, 0.496], ["O", 0.5803, 0.0619, 0.1336], ["O", 0.3519, 0.9697, 0.9406], ["Ti", 0.8688, 0.8537, 0.9629], ["Ti", 0.4693, 0.9604, 0.0649], ["Ti", 0.1032, 0.2021, 0.16], ["Ti", 0.9764, 0.7593, 0.2616], ["O", 0.5457, 0.9771, 0.5024], ["O", 0.6154, 0.7848, 0.6442], ["O", 0.1607, 0.9995, 0.7412], ["O", 0.3445, 0.5823, 0.4135], ["O", 0.9686, 0.8553, 0.6335], ["O", 0.3661, 0.1575, 0.3568], ["O", 0.9496, 0.8835, 0.3699], ["O", 0.3275, 0.0907, 0.5888], ["O", 0.7632, 0.9595, 0.5471], ["O", 0.8714, 0.5353, 0.0619], ["O", 0.7833, 0.0124, 1.0], ["O", 0.2867, 0.3564, 0.4905], ["O", 0.9841, 0.5241, 0.8126], ["O", 0.0299, 0.3443, 0.4316], ["Ti", 0.0576, 0.8773, 0.7754], ["O", 0.1252, 0.0957, 0.2855], ["O", 0.911, 0.3207, 0.9126], ["O", 0.5298, 0.7251, 0.3979], ["O", 0.2758, 0.7364, 0.0405], ["O", 0.2245, 0.4625, 0.7122], ["O", 0.1233, 0.7533, 0.2474], ["O", 0.9019, 0.8283, 0.1253], ["O", 0.6743, 0.3623, 0.0695], ["O", 0.5058, 0.8032, 0.0988], ["O", 0.5764, 0.928, 0.9289], ["O", 0.1764, 0.7303, 0.7883], ["O", 0.4432, 0.5681, 0.6126], ["O", 0.3459, 0.96, 0.1804], ["O", 0.3051, 0.1839, 0.8227], ["Ti", 0.2805, 0.8098, 0.9115], ["Ti", 0.7858, 0.56, 0.4264], ["O", 0.4952, 0.356, 0.7495], ["O", 0.9406, 0.9748, 0.8584], ["O", 0.2264, 0.3208, 0.2307], ["O", 0.9753, 0.3105, 0.66], ["Ti", 0.3556, 0.3164, 0.3264], ["O", 0.6022, 0.6041, 0.7838], ["Ti", 0.3851, 0.9568, 0.5393], ["Ti", 0.6452, 0.3292, 0.4], ["Ti", 0.595, 0.47, 0.693], ["La", 0.8153, 0.6782, 0.7153], ["O", 0.6396, 0.5023, 0.5243], ["O", 0.6691, 0.2299, 0.2694], ["O", 0.5422, 0.1895, 0.9507], ["O", 0.936, 0.5995, 0.3343], ["Ti", 0.281, 0.5047, 0.556], ["O", 0.1407, 0.9094, 0.9401], ["O", 0.0703, 0.1633, 0.8752], ["Ti", 0.4847, 0.7239, 0.698], ["Ti", 0.7204, 0.5102, 0.1172], ["O", 0.7372, 0.7744, 0.9056]]}, "run_times": ["r²SCAN and HSE06 on the channel's crystal in our DFT code (8 atoms): 8 s on 16 vCPUs (Intel Xeon).", "melt and quench of the insulator on the channel with PET-MAD, 10 runs (283 atoms): 866 to 1,458 s each on 16 vCPUs (AMD EPYC, Intel Xeon).", "r²SCAN relaxation of the stack in our DFT code, 10 runs (379 atoms): 269 to 809 s each on 16 vCPUs (Intel Xeon).", "melt, quench and vibrations of the glass with PET-MAD, on its energy's gradient, 6 runs (103 atoms): 3,712 to 4,238 s each on 4 vCPUs (AMD EPYC).", "r²SCAN relaxation of the glass in our DFT code, 6 runs (103 atoms): 164 to 595 s each on 16 vCPUs (AMD EPYC, Intel Xeon).", "levels of the glass in our DFT code, once with HSE06 and twice with dielectric-dependent PBE0, 6 runs (103 atoms): 295 to 743 s each on 16 vCPUs (AMD EPYC, Intel Xeon)."]}